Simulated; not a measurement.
{"formula": "RbCuCrCl6", "space_group": "C2", "property": "effective masses", "method": {"name": "r²SCAN+U+rVV10 without spin–orbit coupling or phonons, as the bare bands' conductivity masses, averaged over each edge's carriers at 300 K", "program": "The DFT code and BoltzTraP2 26.3.1"}, "notes": ["A carrier's mass is the harmonic mean over directions.", "The distance to the next band is the least at one k-point, among the states within 0.1 eV of the edge.", "The moments are held in their order, which a real crystal may have lost at 300 K. Another order, even of nearly the same energy, can halve or double a heavy mass.", "Values are capped at 50 mₑ. A heavier mass is only rough, and the interpolation's noise can make it far too light.", "These masses can depend strongly on the U, and with the same U two codes differed by a quarter in one of our tests. Real carriers in such a crystal may hop as small polarons, which are left out.", "The remaining notes are on the crystal's structure and ground state.", "r²SCAN binds monovalent Cu in halides too weakly against divalent Cu and the metal, by 0.3 to 0.5 eV for each Cu atom in our tests against measurement. So it makes the real CuCl, CuBr and CuI unstable, and halides with less Cu too stable.", "r²SCAN+U+rVV10 can choose the wrong magnetic order, or give one to a crystal that really has none."], "caution": "Some of these results are doubtful; see the notes after them.", "structure": {"cell": {"a": 6.395, "b": 10.376, "c": 7.282, "beta": 92.93}, "sites": [["Rb", "2a", 0, 0, 0], ["Cu", "2b", 0, 0.6885, 0.5], ["Cr", "2b", 0, 0.3515, 0.5], ["Cl", "4c", 0.127, 0.525, 0.6884], ["Cl", "4c", 0.1605, 0.2078, 0.7054], ["Cl", "4c", 0.1898, 0.8433, 0.6651]], "relaxed_in": "r²SCAN+U+rVV10 (U = 1 eV on Cr)", "starting_structure": "a calculated one from the Alexandria database"}, "values": {"electron_mass_mₑ": 25, "electron_masses_by_direction_mₑ": {"along b": 8.9, "at 2° from [101]": "over 50", "at 10° from [10−1]": "over 50"}, "electron_density_of_states_mass_mₑ": 17, "effective_density_of_conduction_states_at_300_K_per_cm3": 1.8e+21, "distance_to_the_next_conduction_band_of_its_spin_eV": 1.32, "hole_mass_mₑ": "over 50", "hole_masses_by_direction_mₑ": {"at 2° from a": 20, "along b": "over 50", "at 2° from the normal to the ab plane": "over 50"}, "hole_density_of_states_mass_mₑ": 18, "effective_density_of_valence_states_at_300_K_per_cm3": 1.9e+21, "distance_to_the_next_valence_band_of_its_spin_eV": 0.35}, "ground_state": {"method": "r²SCAN+U+rVV10", "program": "dft", "energy_above_hull_meV_per_atom": 52, "magnetic_order": "antiferromagnetic"}, "notes_on_the_results": {"notes": ["Electrons: 8.93 mₑ along b, 200 at 2° from [101] and 410 at 10° from [10−1], with a harmonic mean of 25.1. Their density-of-states mass, with all bands and valleys, is 17.3 mₑ. At the edge's own wavevector, the next band of its spin lies 1.38 eV higher. Among the states within 0.1 eV of the edge, that vertical distance falls to about 1.32 eV.", "Holes: 19.8 mₑ at 2° from a, 250 along b and 290 at 2° from the normal to the ab plane, with a harmonic mean of 52. Their density-of-states mass, with all bands and valleys, is 17.7 mₑ. At the edge's own wavevector, the next band of its spin lies 0.40 eV lower. Among the states within 0.1 eV of the edge, that vertical distance falls to about 0.35 eV.", "The gap of these bands, 0.93 eV, is well under HSE06's, 2.86, but HSE06 can overstate the gaps of such compounds, so either may be the nearer.", "The magnetic cell is twice as large as the crystal's primitive cell. That folds the bands, so the next band can be the same one, brought from another wavevector.", "The remaining notes are on the crystal's structure and ground state.", "The crystal's relaxation began in space group P312 with 9 atoms in the primitive cell, and didn't keep that symmetry.", "The crystal has moments on Cu, which has no U, and in our tests on such compounds the gap in r²SCAN+U+rVV10 was typically a third of HSE06's."], "on_the_method": {"known_error": "We have no test on magnets or on bands as narrow as its electrons' and holes', whose masses depend strongly on the functional and the U, and whose real carriers often hop as small polarons."}}, "run_times": {"this_property": ["r²SCAN+U+rVV10 single point with band energies, 5 runs (18 atoms, 96 k-points, spin-polarised): from 26 s (bands at 2 k-points) to 2.4 min (bands at 124 k-points) on 16 vCPUs, summing to 6.9 min.", "BoltzTraP2, band interpolation and Boltzmann transport (18 atoms, 8 bands, 123 irreducible k-points): 2 s on 4 vCPUs (AMD EPYC).", "Together these used 1.8 vCPU-hours."]}}